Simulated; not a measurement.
{"material": "amorphous Si₆₂Al₃₁Y₇ oxynitride with 26% N", "family": "silicate, aluminate and oxynitride glasses", "design": {"Al": 31, "Mg": 0, "Sr": 0, "La": 0, "Y": 7, "Sc": 0, "Ta": 0, "Ti": 0, "nitrogen": 26}, "nominal_atomic_percent": {"Si": 23.83, "Al": 11.91, "Y": 2.69, "O": 45.56, "N": 16.01}, "method": "A learned potential (a NEP fitted to r²SCAN) cooled 16 melts of about 399 atoms from 3912 K at 7 K/ps in LAMMPS. Anions were kept from pairing in the melts, and any percentage of N in the name is of the anions. The densities and neighbours are the potential's, at 300 K, over the 16 that stayed amorphous. The mean coordination counts the anions around a cation, which lie within 2.4 Å of Al, 2.1 Å of Si and 3 Å of Y, or 0.1 Å more for nitrogen. The neighbours are counted in the same way. The rest are means over small cells, which the potential quenched faster. r²SCAN in the DFT code relaxed the atoms without spin, in a cell whose volume the potential had set, and HSE06 was run on the result. A gap lies between a cell's highest filled and lowest empty levels at Γ, so tail and defect states count. The formation energy is from the elements' crystals and O₂ and N₂ molecules, with no correction. The quench is many orders of magnitude faster than any real melt's, and the glass has no hydrogen or pores, so a deposited film may be denser or lighter. This composition may crystallise, unmix or lose nitrogen when it is really melted.", "check_against_measurements": {"summary": "This method's density was compared with 56 measurements on bulk silicate, aluminate and oxynitride glasses, of which 23 were new after the potential's last refit. It was 4% low on average and 11% low at worst, in the only glass with Ta, and a change between two glasses was off by 3.7% (root mean square). Only one glass had Ti, and every one with nitrogen also had Mg, Sr, Sc, Y or La. The number density is the same quantity over the known mean mass, so it has the same errors. No deposited film was compared, and nor was any gap, formation energy or coordination number.", "properties": {"density": {"bar": "met", "least_change_taken_as_resolved": "8%"}, "number density": {"bar": "met", "least_change_taken_as_resolved": "8%"}}}, "density_g_per_cm3": {"mean": 2.869, "standard_error": 0.011}, "atoms_per_nm3": {"mean": 79.137, "standard_error": 0.307}, "mean_coordination": {"mean": 4.241, "standard_error": 0.009}, "formation_energy_ev_per_atom": {"mean": -2.475, "standard_error": 0.015}, "r2scan_gap_ev": {"mean": 3.689, "standard_error": 0.087}, "hse06_gap_ev": {"mean": 4.616, "standard_error": 0.093}, "each_glass_density_g_per_cm3": [2.831, 2.849, 2.834, 2.97, 2.841, 2.861, 2.867, 2.933, 2.839, 2.88, 2.863, 2.899, 2.843, 2.872, 2.921, 2.804], "neighbours": {"Al": {"O": {"number": 3.153, "distance_angstrom": 1.812}, "N": {"number": 1.037, "distance_angstrom": 1.886}}, "Si": {"O": {"number": 2.534, "distance_angstrom": 1.645}, "N": {"number": 1.464, "distance_angstrom": 1.725}}, "Y": {"O": {"number": 5.291, "distance_angstrom": 2.416}, "N": {"number": 1.326, "distance_angstrom": 2.506}}}, "small_cells": {"asked": 6, "relaxed": 6, "with_hse06": 6, "whose_relaxation_ended_early": 0, "with_crystalline_order": 0}, "run_times": ["a learned potential's quench at 7 K/ps in LAMMPS, 4 melts to a run, 4 runs (398 to 401 atoms): 4,407 to 5,188 s each on 4 vCPUs (AMD EPYC).", "a learned potential's quench of 6 small cells in LAMMPS (81 atoms): 313 s on 4 vCPUs (AMD EPYC).", "r²SCAN relaxation, 6 runs (78 to 83 atoms): 20 to 56 s each on 16 vCPUs (AMD EPYC, Intel Xeon).", "r²SCAN single point, 6 runs (78 to 83 atoms): 7 to 10 s each on 16 vCPUs (AMD EPYC, Intel Xeon).", "HSE06 single point, 6 runs (78 to 83 atoms): 17 to 35 s each on 16 vCPUs (AMD EPYC, Intel Xeon)."]}